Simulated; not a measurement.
{"formula": "Ba2MgV2Si4O14", "space_group": "P1", "property": "band gap", "method": {"name": "HSE06, without phonons or spin–orbit coupling", "program": "dft", "known_error": "In our tests on seven magnetic oxides of Ti or V, HSE06's gap was 0.9 to 2.2 eV wider than the measured one."}, "notes": ["The least direct gap is taken within one spin.", "Excitations within a partly filled d shell can absorb light far below this gap.", "Coordinates of k are in the reciprocal axes of the conventional cell.", "The remaining notes are on the crystal's structure and ground state.", "r²SCAN+U can choose the wrong magnetic order, or give one to a crystal that really has none."], "caution": "The crystal's structure or ground state is in some doubt; see the notes after the results.", "values": {"band_gap_eV": 2.52, "gap_type": "indirect, but nearly direct", "valence_top_at": "Γ", "conduction_bottom_at": "zone-boundary point k = (0, 0.5, −0.5)", "least_direct_gap_eV": 2.55, "least_direct_gap_at": "zone-boundary point k = (0, 0.5, −0.5)", "sizes_of_the_largest_moments_within_atomic_spheres_μB": {"V": 1.47}}, "structure": {"cell": {"a": 5.526, "b": 7.327, "c": 8.016, "alpha": 89.24, "beta": 72.29, "gamma": 85.65}, "sites": [["Ba", "1a", 0, 0, 0], ["Ba", "1a", 0.4011, 0.4888, 0.1692], ["Mg", "1a", 0.0386, 0.3877, 0.725], ["V", "1a", 0.2663, 0.7102, 0.6472], ["V", "1a", 0.3293, 0.9954, 0.3421], ["Si", "1a", 0.5916, 0.2108, 0.7772], ["Si", "1a", 0.6669, 0.7712, 0.7586], ["Si", "1a", 0.8156, 0.7163, 0.3417], ["Si", "1a", 0.8219, 0.2767, 0.3688], ["O", "1a", 0.0861, 0.8015, 0.2742], ["O", "1a", 0.108, 0.1866, 0.2718], ["O", "1a", 0.2163, 0.9448, 0.573], ["O", "1a", 0.2591, 0.5089, 0.5241], ["O", "1a", 0.2938, 0.2633, 0.8259], ["O", "1a", 0.3874, 0.7025, 0.8564], ["O", "1a", 0.6125, 0.1809, 0.3063], ["O", "1a", 0.6171, 0.8041, 0.244], ["O", "1a", 0.6488, 0.9889, 0.8009], ["O", "1a", 0.6786, 0.741, 0.5531], ["O", "1a", 0.737, 0.2958, 0.9008], ["O", "1a", 0.7708, 0.2753, 0.582], ["O", "1a", 0.8416, 0.493, 0.3013], ["O", "1a", 0.9028, 0.6683, 0.8062]], "relaxed_in": "r²SCAN+U (U = 1 eV on V)", "starting_structure": "a calculated one from the Alexandria database"}, "ground_state": {"method": "r²SCAN+U", "program": "dft", "energy_above_hull_meV_per_atom": 93, "band_gap_eV": 1.22, "magnetic_order": "ferromagnetic", "kind_of_order_is_decided_in_this_method": false}, "notes_on_the_results": {"notes": ["Both edges belong to the majority spin.", "The remaining notes are on the crystal's structure and ground state.", "The magnetic order is undecided, since the lowest states are too close to rank with confidence."]}, "run_times": {"this_property": ["HSE06 single point with band energies (23 atoms, 32 k-points, bands at 6 k-points, spin-polarised): 1.7 min on 16 vCPUs (AMD EPYC)."]}}